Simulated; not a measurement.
{"formula": "Sc3MgIn", "space_group": "Cmcm", "property": "barrier to an atom's migration", "of": {"atom": "Sc", "mechanism": "interstitial", "path": "the easiest"}, "method": {"name": "r²SCAN in a supercell, on paths from nudged elastic bands in the learned potential PET-OMat", "program": "The DFT code, with UPET 0.3.1 and ASE 3.30 for the paths", "known_error": "For self-interstitials in our tests, plain r²SCAN was within 0.06 eV of the measured barrier in four pure metals, and 0.8 eV above it in platinum."}, "notes": ["The barrier is the least energy, above the lowest form of one isolated interstitial, at which the hops that were found join into an endless path. The energy to make the interstitial, its binding to other defects, and zero-point motion are left out.", "The supercell has 90 atoms and repeats every 12.2 Å, with the crystal's lattice held. The interstitial is neutral, since the crystal is a metal.", "The potential's own figures and the hops' lengths come from structures that the learned potential PET-OMat relaxed and DFT didn't. The potential was trained on PBE.", "Within one search, any second potential only recalculates the energies, with no atom moved, and its figures aren't given here.", "An element's sites are numbered in the order in which the structure lists them.", "The search follows a limited number of forms and hops, and can miss a lower path.", "Fixed settings of the search for hops, unless a run says otherwise: BFGS relaxes the defect's forms to 0.015 eV/Å or for 150 steps, whichever comes first. Each hop is first relaxed halfway along, in up to 5 of the roomiest ways past the atoms in between. Only hops that may bear on a barrier, and a few more, get a band, by one of those ways. Another way gets one only if its middle lies below that band's top, so a lower way can be missed. A band starts with 5 to 9 images between its ends, and has springs of 1 eV/Å² and the improved tangent. FIRE moves it to 0.3 eV/Å or for 25 steps, and then, with its top image climbing and looser limits for the others, to 0.04 eV/Å or for 80 steps. A band that passes a resting place is split there. A top image that hasn't settled is then moved on its own, by BFGS. A hop is given up if its ends relax to other places, if over 0.12 eV/Å is left on its top image, or if an atom jumps over 2.2 Å between images. In a larger cell BFGS relaxes each form and saddle to 0.01 eV/Å or for 110 steps, with a saddle kept from moving along its unstable mode, or along its band if none is found. It counts as lost there if its fastest atom's distance to one of its 4 nearest neighbours changes by over 0.3 Å. Any band still running 120 minutes into the search is stopped, and so is any relaxation at 180 minutes.", "Fixed settings of the denser bands in PET-OMat: up to 12 hops that still have no saddle, and may decide the easiest path or the barrier that was asked for, get such bands from two starts, and keep the lower. Those have 7 to 35 images between their ends, whatever number the run has set, and springs of 5 eV/Å². FIRE moves them whole for up to 250 steps, and only then do their top images climb, by BFGS. They are given up 220 minutes into the search, and in this potential the search's other two limits on time are 180 minutes longer than usual.", "Fixed settings of DFT's correction of a hop: it takes up to 10 quasi-Newton steps, which start from the potential's force constants and move no atom over 0.2 Å. They end once the next is predicted to change the energy by under 0.02 eV, or 0.06 after the last that is allowed, and that change is added. A saddle whose first forces reach 0.15 eV/Å (rms) is also tested by a step off it, if any step is left.", "The remaining notes are on the crystal's structure and ground state.", "r²SCAN can give a metal moments that are too large, or that the real one lacks, and can choose the wrong order."], "caution": "Some of these results are doubtful; see the notes after them.", "structure": {"cell": {"a": 4.846, "b": 19.636, "c": 4.846}, "sites": [["Sc", "4c", 0, 0.0532, 0.25], ["Sc", "4c", 0, 0.2498, 0.25], ["Sc", "4c", 0, 0.4454, 0.25], ["Mg", "4c", 0, 0.8484, 0.25], ["In", "4c", 0, 0.6539, 0.25]], "relaxed_in": "r²SCAN", "starting_structure": "a calculated one from the Alexandria database"}, "values": {"barrier_eV": 0.0, "path_crosses_the_crystal": "along c", "hops_calculated_in_DFT": [{"between": "form B and form B", "atoms_move_by_Å": [1.72, 1.72], "saddle_above_the_lowest_form_eV": 0.0}, {"between": "form B and form B", "atoms_move_by_Å": [1.77, 1.72], "saddle_above_the_lowest_form_eV": 0.0}, {"between": "form B and form A", "atoms_move_by_Å": [1.55, 1.26], "saddle_above_the_lowest_form_eV": 0.14}, {"between": "form B and form A", "atoms_move_in_step": false, "atoms_move_by_Å": [2.4, 1.26], "saddle_above_the_lowest_form_eV": 0.14}, {"between": "form B and form A", "atoms_move_in_step": false, "atoms_move_by_Å": [2.65, 1.72, 1.26], "saddle_above_the_lowest_form_eV": 0.14}], "energy_above_the_lowest_form_eV": {"form B": 0.0, "form A": 0.14, "form C": 0.19}, "by_the_learned_potential_alone": {"barrier_without_size_correction_eV": null, "energies_along_the_limiting_hop_without_size_correction_eV": [0.19, 0.19, 0.19, 0.19, 0.12, 0.19, 0.19, 0.2, 0.2]}}, "ground_state": {"method": "r²SCAN", "program": "dft", "energy_above_hull_meV_per_atom": 19, "magnetic_order": "ferrimagnetic", "kind_of_order_is_decided_in_this_method": false}, "notes_on_the_results": {"notes": ["As the potential relaxes it in this supercell, without DFT, the interstitial can rest in several forms. Form A is a pair of Sc atoms 2.57 Å apart, in place of one on a site of Sc1. Form B, which is 0.19 eV higher, is at (0.37, 0.00, 0.00), with 4 Sc at 2.54 to 2.79 Å, 2 more Sc at 3.33 to 3.41 Å, 2 In at 3.16 to 3.27 Å and 2 Mg at 3.52 Å. Form C, which is 0.27 eV higher, is a pair of Sc atoms 3.11 Å apart, in place of one on a site of Sc1 (1 atom of Mg has moved 3.6 Å). Form D, which is 0.40 eV higher, is at (0.00, 0.08, 0.58), with 2 Sc at 2.42 to 2.80 Å and 1 Mg at 2.59 Å.", "The potential's figures are counted from its own lowest form, which it puts 0.19 eV below the one that is lowest in r²SCAN.", "The path passes a resting place that DFT didn't calculate, and that the potential, on a structure that it alone relaxed, puts within 0.12 eV of the lowest form. If DFT had it lower than that form, the barrier would be higher by the difference.", "The barrier isn't corrected for the strain between the defect and its periodic copies, which is often worth 0.1 eV. The potential's correction, from a cell of 270 atoms (19.0 Å), wasn't applied, since the potential misses r²SCAN's energy for a form or saddle here by over 0.2 eV. The potential's own barrier is about the same in both cells, at 0.20 and 0.18 eV.", "In the potential the limiting hop only rises, with no saddle, so its top is the interstitial at its upper end.", "The supercell's net moment is 12.3 μB with the interstitial at rest, and 12.3 at the saddle, where the moving Sc has 0.1. Each was started from one pattern of spins, and other states of the spins or orbitals, which weren't searched, could shift the barrier. Hops that differ only in the spins of their two sites count as one, so another of them may be lower.", "On the potential's interstitial and saddle, r²SCAN found forces of 0.06 eV/Å (rms). Relaxing them in r²SCAN moved atoms by up to 0.20 Å. That took 1 step for the interstitial and 1 step for the saddle.", "Of 40 candidate hops, the potential has a finished band for 8. The search dropped 6 of the 40 beforehand, for lying over about 5 eV halfway or for sliding to another resting place. With no correction for the cell's size, it has the limiting hop's top at 0.20 eV. The lowest hop that this calculation left to the potential is one from form B to form B, of 1.29 Å, with its top at 0.20 eV. Those with no finished band include one from form B to form D, in which 2 atoms move, by 2.52 and 1.77 Å, whose roughly relaxed middle lies at 0.47 eV.", "No barrier is given for all three directions, since the search in the learned potential failed to reach the saddle of a hop that may decide the barrier.", "The potential's own barrier has no value, since the interstitial's forms shift against each other by 0.19 eV between supercells of 90 and 270 atoms. Taken as they stand, its energies give 0.20 eV in this supercell. PET-OMat takes no spins as input, and learned mostly from parallel ones.", "The remaining notes are on the crystal's structure and ground state.", "The magnetic order is undecided, since the lowest states are too close to rank with confidence."]}, "run_times": {"this_property": ["The learned potential PET-OMat, relaxations and nudged elastic bands for an interstitial's hops, then single points of the smaller cell in MACE-MPA-0 (91 atoms, at least 8 paths, minima and saddles relaxed again with 271 atoms): 9.5 min on 16 vCPUs (Intel Xeon).", "The learned potential PET-OMat, finite-difference Hessian to precondition DFT's steps, 8 runs (91 atoms): 42 to 90 s each on 4 vCPUs, summing to 8.0 min.", "r²SCAN single point, 16 runs (91 atoms, 32 k-points, spin-polarised): 3.8 to 16 min each on 16 vCPUs, summing to 2.4 h.", "Together these used 41 vCPU-hours."]}}